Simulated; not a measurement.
{"film": "amorphous In–Ga–Zn oxide (In:Ga:Zn = 5:1:6)", "defect": "two H in an oxygen vacancy", "method": "Plane-wave PAW DFT in VASP 6.6.1, with the potentials In_d, Ga_d_GW, Zn, O and H, at 450 eV, in a periodic amorphous cell of about 72 metal atoms, made self-consistent at the one k-point (¼, ¼, ¼). Each run begins with a rough one in PBEsol, which in a charged cell gives a BRMIX warning, as it starts from neutral atoms. Every run is a single point at a structure that r²SCAN relaxed in our DFT code, in a cell that a learned potential had quenched. A defect's structure is a minimum from a search about one site. It needn't be the lowest there, nor its charge the stable one. The cell has one defect for about 100 O, and a uniform background cancels any charge. Its O are matched to the perfect film's by the least movement, which also names any vacant site, and a distance from the defect is from the nearest of that site and its H. r²SCAN and LAK are meta-GGAs, and HSE06 is a screened hybrid. A hyperfine coupling, as ESR or ENDOR sees it, is between the cell's one unpaired electron and a nucleus, with the atoms at rest, scalar relativity and no spin–orbit coupling. It has an isotropic (Fermi contact) part and a dipolar one, and its principal values include both. The core's polarisation is included for O, and left out for the metals. The nuclear g-factors are 5.586 for ¹H, −0.758 for ¹⁷O, 1.231 for ¹¹⁵In, 1.344 for ⁶⁹Ga and 0.350 for ⁶⁷Zn, from PySCF's table. An atom's spin is that within its own sphere, so the atoms' spins add up to less than one, and H's small sphere holds only about 37% of a neutral H atom's. The spread is the share of the atoms over which the spin lies, by the participation ratio of their spins' sizes. The pattern's standard deviation is that in field of all the ESR lines together, resolved splittings included, from the couplings of all the cell's In, Ga and H, taken as those isotopes, over all directions, at a g of 2 and in a much greater field. It isn't one line's width, and where one nucleus gives most of it, ESR may see separate lines. In, Ga and Zn count as bonded to O within 2.65, 2.35 and 2.5 Å, and to H within 2.45, 2.2 and 2.25, and H to O within 1.3.", "film's_making": "The film is modelled by 7 cubic, periodic and stoichiometric cells of 162 atoms, with no surface and no hydrogen of their own. A learned potential cooled each from a melt, at 10 K/ps from 1,900 to 700 K, at no pressure. 1 more of this film's cells was dropped for beginning to crystallise. r²SCAN relaxed the cells to zero pressure, though a cube keeps a shear stress of about 1 GPa, and aged them: it put a vacancy (neutral, and +2) or a proton at each O, or a hydride beside each metal atom, relaxed, undid that and relaxed again, and kept any form that was over 0.04 eV lower with no O–O or metal–metal bond. A wider search can still find lower ones. A sputtered or ALD film isn't made so, and its structure may differ.", "known_errors": "Such a form is almost never the stable one, and many sites have none. Of about 2,100, 99% lay over the mean of the two neighbouring charges in HSE06, and a neutral H atom by 1.7 to 3.2 eV. In eight small radicals in r²SCAN, each element's largest principal values were on average within 3% of those of PySCF with all electrons. In another, whose spin lies in a p orbital of O, r²SCAN's isotropic part there was 50% too large, and HSE06's 4%. At a Zn with spin in its d shell, the core's term that is left out can exceed the isotropic coupling. In six defects' cells in r²SCAN, four k-points moved the largest isotropic coupling by at most 3%, though in three the gap closed, so a larger cell, which wasn't tried, might not hold the electron so. LAK's and HSE06's values are at r²SCAN's structure, and would differ at their own. No second code has repeated a film.", "lab_check": "Against the largest principal values at ten nuclei, of interstitial Zn in ZnSe, H in CaF₂, muonium in MgO and the radicals ZnH, GaO and InO, HSE06's median miss was 5%, with eight within 30%, which passes our bars of 15% and three quarters. r²SCAN's was 5%, and LAK's 6%. But the only Ga and In among them, in GaO and InO, were 46 and 68% too small in HSE06, 30 and 44% in r²SCAN, and 10 and 12% in LAK. We found no measured coupling of a vacancy, or in a film.", "series": "Hyperfine couplings: pairs of H in oxygen vacancies in amorphous In–Ga–Zn oxide (In:Ga:Zn = 5:1:6)", "cell": {"name": "cell 4, site 151", "atoms_with_no_defect": "In30 Ga6 Zn36 O90", "side_Å": 12.75, "film's_density_g/cm³": 6.14}, "charge": "+1", "hydrogen_is": "two H on metals", "metals_about_the_vacant_site_in_the_perfect_film": "In2Ga", "about_this_form": ["This form is a minimum in r²SCAN, but not in HSE06. Relaxing it in HSE06 in our DFT code led to another structure, with a move of 1.2 Å and a formation energy about 1.5 eV lower, whose highest electron lies in the conduction band. All values here, HSE06's included, are at r²SCAN's structure."], "electrons": "one fewer than O²⁻, OH⁻, H⁻ and H₂ need, as with a neutral H atom or a hole on O", "spin's_spread": {"r²SCAN": 0.036, "LAK": 0.037, "HSE06": 0.032}, "atom_with_the_most_spin_in_its_sphere": {"r²SCAN": "H 162", "LAK": "H 162", "HSE06": "H 162"}, "nuclei,_which_are_any_H_and_the_atoms_with_the_most_spin_or_contact_density": [{"nucleus": "¹H of atom 162", "neighbours_(and_how_many_O_each_metal_has)": "Zn at 1.71 Å (4 O); nearest O at 2.17 and 2.43 Å", "spin_in_s,_p_and_d": {"r²SCAN": "0.229 0.001 0.000", "LAK": "0.229 0.000 0.000", "HSE06": "0.254 0.000 0.000"}, "isotropic_coupling_MHz": {"HSE06": 967}, "principal_values_MHz": {"HSE06": [963, 968, 970]}}, {"nucleus": "¹H of atom 161", "neighbours_(and_how_many_O_each_metal_has)": "Ga at 1.65 Å (3 O), In at 1.88 Å (4 O); nearest O at 2.72 and 2.77 Å", "spin_in_s,_p_and_d": {"r²SCAN": "0.001 0.000 0.000", "LAK": "0.000 0.000 0.000", "HSE06": "0.001 0.000 0.000"}, "isotropic_coupling_MHz": {"HSE06": 2.5}, "principal_values_MHz": {"HSE06": [-0.3, 0.5, 7.5]}}, {"nucleus": "¹⁷O of atom 108", "neighbours_(and_how_many_O_each_metal_has)": "Zn at 1.90 Å (4 O), In at 2.05 Å (5 O), In at 2.14 Å (6 O)", "from_the_defect_Å": 2.43, "in_the_perfect_film": "Zn at 1.90 Å (4 O), In at 2.04 Å (6 O), Zn at 2.12 Å (4 O), In at 2.24 Å (6 O)", "moved_from_there_Å": 0.59, "spin_in_s,_p_and_d": {"r²SCAN": "0.005 0.128 0.000", "LAK": "0.005 0.134 0.000", "HSE06": "0.005 0.126 0.000"}, "isotropic_coupling_MHz": {"HSE06": -35.9}, "principal_values_MHz": {"HSE06": [-11.5, -11.7, -84.4]}}, {"nucleus": "¹⁷O of atom 109", "neighbours_(and_how_many_O_each_metal_has)": "Zn at 1.95 Å (4 O), Zn at 1.95 Å (4 O), Zn at 2.02 Å (4 O), In at 2.26 Å (6 O)", "from_the_defect_Å": 2.46, "in_the_perfect_film": "Zn at 1.88 Å (4 O), Zn at 1.95 Å (4 O), Zn at 2.01 Å (4 O), In at 2.19 Å (6 O)", "moved_from_there_Å": 0.17, "spin_in_s,_p_and_d": {"r²SCAN": "0.005 0.098 0.000", "LAK": "0.005 0.102 0.000", "HSE06": "0.006 0.094 0.000"}, "isotropic_coupling_MHz": {"HSE06": -42.1}, "principal_values_MHz": {"HSE06": [-23.7, -23.9, -78.6]}}, {"nucleus": "⁶⁷Zn of atom 50", "neighbours": "O at 1.90, 2.01, 2.02 and 2.05 Å; H at 1.71 Å; nearest metal Zn at 2.88 Å", "from_the_defect_Å": 1.71, "in_the_perfect_film": "O at 1.90, 1.92, 2.00 and 2.01 Å; nearest metal Zn at 2.80 Å", "moved_from_there_Å": 0.31, "spin_in_s,_p_and_d": {"r²SCAN": "-0.014 0.006 0.095", "LAK": "-0.016 0.002 0.102", "HSE06": "-0.013 0.009 0.083"}, "isotropic_coupling_MHz": {"HSE06": -62.3}, "principal_values_MHz": {"HSE06": [-40.2, -64.6, -82.3]}}, {"nucleus": "¹¹⁵In of atom 9", "neighbours": "O at 2.05, 2.11, 2.15, 2.18 and 2.40 Å; nearest metal In at 2.99 Å", "from_the_defect_Å": 2.79, "in_the_perfect_film": "O at 2.04, 2.04, 2.16, 2.30, 2.40 and 2.57 Å; nearest metal Ga at 2.96 Å", "moved_from_there_Å": 1.24, "spin_in_s,_p_and_d": {"r²SCAN": "-0.002 -0.003 0.000", "LAK": "-0.002 -0.003 -0.001", "HSE06": "-0.002 -0.003 0.000"}, "isotropic_coupling_MHz": {"HSE06": -58.7}, "principal_values_MHz": {"HSE06": [-56.6, -57.8, -61.7]}}, {"nucleus": "¹¹⁵In of atom 2", "neighbours": "O at 2.05, 2.06, 2.08 and 2.11 Å; nearest metal Zn at 3.23 Å", "from_the_defect_Å": 2.56, "in_the_perfect_film": "O at 2.05, 2.06, 2.08 and 2.12 Å; nearest metal Zn at 3.17 Å", "moved_from_there_Å": 0.06, "spin_in_s,_p_and_d": {"r²SCAN": "-0.002 -0.002 0.001", "LAK": "-0.003 -0.003 0.001", "HSE06": "-0.003 -0.002 0.001"}, "isotropic_coupling_MHz": {"HSE06": -63.5}, "principal_values_MHz": {"HSE06": [-61.7, -63.7, -65.1]}}, {"nucleus": "¹¹⁵In of atom 15", "neighbours": "O at 2.14, 2.14, 2.15, 2.18, 2.20 and 2.36 Å; nearest metal Zn at 2.99 Å", "from_the_defect_Å": 4.17, "in_the_perfect_film": "O at 2.12, 2.14, 2.15, 2.24, 2.25 and 2.26 Å; nearest metal Zn at 2.97 Å", "moved_from_there_Å": 0.11, "spin_in_s,_p_and_d": {"r²SCAN": "-0.001 0.001 0.001", "LAK": "-0.001 0.001 0.001", "HSE06": "-0.001 0.001 0.001"}, "isotropic_coupling_MHz": {"HSE06": -23.4}, "principal_values_MHz": {"HSE06": [-19.5, -25.1, -25.7]}}], "ESR_pattern's_standard_deviation_mT": {"whole": {"r²SCAN": 18.0, "LAK": 18.5, "HSE06": 19.7}, "without_the_nucleus_that_adds_most": {"r²SCAN": 8.5, "LAK": 9.8, "HSE06": 9.4}}, "run_times": ["r²SCAN single point with spin, and hyperfine couplings, in VASP (163 atoms): 2,256 s on 16 vCPUs (AMD EPYC).", "LAK single point with spin, and hyperfine couplings, in VASP (163 atoms): 2,440 s on 16 vCPUs (AMD EPYC).", "HSE06 single point with spin, and hyperfine couplings, in VASP (163 atoms): 2,815 s on 32 vCPUs (AMD EPYC)."]}